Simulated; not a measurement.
{"formula": "Sr2NiPt4Sb3", "space_group": "P-4m2", "property": "orbital make-up of the electronic states", "method": {"name": "r²SCAN, with Löwdin's projections of the states", "program": "our DFT code", "known_error": "In our tests on 61 crystals, our DFT code and VASP agreed within 0.05 eV on a centre and 1 point on a share nine times in ten, but another choice of orbitals often changes a share by 10 to 60% of itself, and typically moves a centre by 0.1 eV, or by 0.3 for an early metal's d and 0.7 for a metal's p."}, "notes": ["Our DFT code projects the states on free atoms' orbitals, made orthogonal by Löwdin's method, and our own script averages over energy, so counts and shares are approximate.", "A shell's centre is the mean energy of the middle 80% of its filled states, over all its element's atoms, and its marks are the means around their 10% and 90% points. Its count includes its share of the bonds, so a formally empty shell has one too.", "Energies are from the Fermi level, and states are counted down to −12 eV, or −17 for Sb 5s and Sb 5p. A shell may have gaps between its marks, so its centre is a mean and needn't be a level. Weight in a distant band can pull a mark far out, and the centre too.", "Densities of states are of both spins, and are converged to about 5%, except beside narrow peaks and in dips. Those at the Fermi level are averaged over about 0.1 eV, so beside a steep edge they take in its tail.", "The rest of the states lies in shells that aren't named, such as most elements' outer s, or in no orbital, as between the atoms. Most metals' empty p shells aren't projected on, so their neighbours' counts and shares take in part of that weight.", "The empty d shell of Sr is projected on for the shares, and not for the counts.", "The d shell of Sr is wide enough to take in part of the neighbours' states, so its weight at the Fermi level can be too high.", "These states are calculated without spin–orbit coupling, which would split Pt 5d and Sb 5p.", "The remaining notes are on the crystal's structure and ground state.", "r²SCAN can give a metal moments that are too large, or that the real one lacks, and can choose the wrong order."], "caution": "The crystal's structure or ground state is in some doubt; see the notes after the results.", "values": {"filled_shells": {"Ni 3d": {"electrons_per_atom": 8.8, "centre_eV": -1.75, "lower_mark_eV": -3.7, "upper_mark_eV": -0.6}, "Pt 5d": {"electrons_per_atom": 9.2, "centre_eV": -3.53, "lower_mark_eV": -5.2, "upper_mark_eV": -1.6}, "Sb 5s": {"electrons_per_atom": 1.6, "centre_eV": -10.25, "lower_mark_eV": -11.3, "upper_mark_eV": -3.9}, "Sb 5p": {"electrons_per_atom": 3.7, "centre_eV": -3.97, "lower_mark_eV": -6.2, "upper_mark_eV": -0.7}}, "states_at_the_fermi_level_per_eV_per_atom": 0.53, "mean_states_per_eV_per_atom_in_ranges_from_the_fermi_level": {"−1.5 to 0 eV": 0.77, "−0.3 to 0 eV": 0.51, "0 to 0.3 eV": 0.49, "0 to 1.5 eV": 0.39}, "shares_at_the_fermi_level_percent": {"Pt 5d": 26, "Sb 5p": 24, "Ni 3d": 24, "Sr 4d": 14, "Sb 5s": 3, "the rest": 10}, "states_at_the_fermi_level_per_eV_per_atom_of_its_element": {"Sr 4d": 0.36, "Ni 3d": 1.24, "Pt 5d": 0.34, "Sb 5s": 0.045, "Sb 5p": 0.42}}, "structure": {"cell": {"a": 4.593, "c": 10.422}, "sites": [["Sr", "2g", 0, 0.5, 0.245], ["Ni", "1a", 0, 0, 0], ["Pt", "1c", 0.5, 0.5, 0.5], ["Pt", "1d", 0, 0, 0.5], ["Pt", "2g", 0, 0.5, 0.883], ["Sb", "1b", 0.5, 0.5, 0], ["Sb", "2g", 0, 0.5, 0.6321]], "relaxed_in": "r²SCAN", "starting_structure": "a calculated one from the Alexandria database"}, "ground_state": {"method": "r²SCAN", "program": "our DFT code", "energy_above_hull_meV_per_atom": 37, "magnetic_order": "ferromagnetic", "kind_of_order_is_decided_in_this_method": false}, "notes_on_the_results": {"notes": ["Within 1.5 eV of the Fermi level the density of states, per eV and atom and averaged over about 0.1 eV, is highest (1.14) at the lower end of that range. Within 1.5 eV of the Fermi level it is lowest (0.29) at +0.85 eV.", "The remaining notes are on the crystal's structure and ground state.", "The magnetic order is undecided, since the lowest states are too close to rank with confidence.", "A distortion to a lower symmetry shifts atoms by up to 0.04 Å, which is averaged out in the structure that is given."]}, "run_times": {"this_property": ["Our DFT code, r²SCAN single point with density of states, with its SCF unconverged, 2 runs (20 atoms, 200 k-points, 896-point k-mesh for the density of states, spin-polarised): 11 to 12 min each on 16 vCPUs (AMD EPYC).", "Our DFT code, r²SCAN single point with density of states, 2 runs (20 atoms, 200 k-points, 896-point k-mesh for the density of states, spin-polarised): 9.2 to 11 min each on 32 vCPUs (AMD EPYC).", "Together these used 17 vCPU-hours.", "Of these, the runs added for the analysis of the shells (methods run: r²SCAN) used 7.9 vCPU-hours.", "Of these, the runs added for the analysis of the Fermi level (methods run: r²SCAN) used 8.9 vCPU-hours.", "A calculation may also rest on runs that weren't added for it."]}}